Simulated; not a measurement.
{"formula": "Sr2Al6O11", "space_group": "Pnnm", "property": "surface energy and band edges", "of": {"face": "(0 0 1)", "terminations": ["Sr4Al2O6, with AlO4 at 1.36 Å beneath it as cut", "AlO4, with Al2O2 at 0.15 Å beneath it as cut"]}, "method": {"name": "r²SCAN on a slab", "program": "dft"}, "notes": ["Those differ slightly, which adds to the error of any difference between the runs, and can by itself fail a check.", "The cut breaks 11.2 Sr–O (2.59 to 3.06 Å) and 9.3 Al–O (1.76 to 1.91 Å) bonds per nm², for the two new faces together.", "The slab's two sides differ, so its energy and stress are their means, and any pair of numbers is in the order of the terminations.", "The slab is bare and stoichiometric. A learned potential (PET-OMat) chose its cut.", "The remaining notes are on the crystal's structure and ground state.", "The gap in r²SCAN is typically 20 to 30% too narrow, by our tests."], "caution": "Some of these results are doubtful; see the notes after them.", "values": {"mean_surface_energy_J_per_m2": null, "ionisation_energy_eV": null, "electron_affinity_eV": null}, "structure": {"cell": {"a": 4.883, "b": 21.936, "c": 8.404}, "sites": [["Sr", "4g", 0.0392, 0.1545, 0], ["Sr", "4g", 0.3818, 0.6386, 0], ["Al", "2a", 0, 0, 0], ["Al", "2c", 0, 0.5, 0], ["Al", "4e", 0, 0, 0.3331], ["Al", "8h", 0.0085, 0.4256, 0.321], ["Al", "8h", 0.1191, 0.286, 0.2054], ["O", "4g", 0.062, 0.2966, 0], ["O", "4g", 0.3294, 0.4551, 0], ["O", "4g", 0.3267, 0.0558, 0], ["O", "8h", 0.0033, 0.6537, 0.3187], ["O", "8h", 0.0246, 0.7843, 0.2629], ["O", "8h", 0.1504, 0.9513, 0.163], ["O", "8h", 0.1773, 0.5482, 0.1583]], "relaxed_in": "r²SCAN", "starting_structure": "a measured one from the Crystallography Open Database", "slab": {"atoms": 228, "thickness_A": 25.2, "surface_cell": {"a": 4.88, "b": 21.94, "gamma": 90.0}}}, "ground_state": {"method": "r²SCAN", "program": "dft", "energy_above_hull_meV_per_atom": 0, "magnetic_order": "none"}, "notes_on_the_results": {"notes": ["As cut, the slab has an electric field inside, from a polar cut or from charge that passes between its sides, and it wasn't relaxed. Another termination of this face needn't have one. Such a field tilts a slab's levels, and makes its energy depend on its thickness. So its figures are unreliable, and none is given as a value."], "on_the_method": {"known_error": "None applies, since it gives no value."}}, "run_times": {"this_property": ["The learned potential PET-OMat, first guess at the structure, which DFT may not use (76 atoms): 16 s on 4 vCPUs (AMD EPYC).", "The learned potential PET-OMat, screening and relaxations of candidate slabs, 8 runs: from 8 s (at most 128 atoms) to 13 min (at most 200 atoms, 4 faces) on 16 vCPUs, summing to 33 min.", "r²SCAN single point, 26 runs: from 14 s (76 atoms, 20 k-points) to 12 min (228 atoms, 24 k-points, cell with vacuum) on 16 vCPUs, summing to 71 min.", "r²SCAN relaxation in a fixed cell, 6 runs (cell with vacuum): from 40 s (76 atoms, 8 k-points, 6 steps) to 2.5 min (152 atoms, 8 k-points, 9 steps) on 16 vCPUs (AMD EPYC), summing to 10 min.", "r²SCAN single point with band energies, 5 runs: from 11 s (76 atoms, 8 k-points, bands at 1 k-point) to 4.8 min (152 atoms, 15 k-points, bands at 22 k-points, cell with vacuum) on 16 vCPUs (AMD EPYC), summing to 13 min.", "HSE06 single point (76 atoms, 8 k-points): 33 s on 32 vCPUs (AMD EPYC).", "HSE06 single point, 2 runs (76 atoms, 6 k-points, cell with vacuum): 9.7 to 10 min each on 16 vCPUs (AMD EPYC).", "HSE06 single point (152 atoms, 3 k-points, cell with vacuum): 95 min on 32 vCPUs (Intel Xeon).", "Together these used 90 vCPU-hours.", "These runs were for 6 cuts of its faces together."]}}